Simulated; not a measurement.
{"formula": "C10H11Cl2NO2", "space_group": "Pc", "property": "band gap under pressure", "method": {"name": "r²SCAN+rVV10, from cells of slightly less and more volume with the shape and atoms relaxed, at 0 K", "program": "dft", "known_error": "In our tests of r²SCAN on nine mostly stiff crystals without moments, the gap's dE/d ln V was on average 1.0 eV from the measured one and its dE/dP 7 meV per GPa, though a soft crystal's error per GPa can be many times that."}, "notes": ["Its molecules, chains or layers are only weakly bound to one another, so the modulus, and any slope per GPa, is rough.", "The remaining notes are on the crystal's structure and ground state.", "In a crystal of molecules, the gap in r²SCAN+rVV10 was typically 35 to 45% narrower than by G₀W₀ in our tests."], "structure": {"cell": {"a": 8.458, "b": 4.174, "c": 15.308, "beta": 106.71}, "sites": [["C", "2a", 0, 0.0004, 0], ["C", "2a", 0.0081, 0.0725, 0.0906], ["C", "2a", 0.1254, 0.2042, 0.4753], ["C", "2a", 0.1461, 0.0458, 0.6685], ["C", "2a", 0.6046, 0.4156, 0.8652], ["C", "2a", 0.6055, 0.4455, 0.5532], ["C", "2a", 0.7412, 0.2974, 0.9444], ["C", "2a", 0.742, 0.3639, 0.0345], ["C", "2a", 0.8681, 0.1136, 0.9296], ["C", "2a", 0.875, 0.2462, 0.1037], ["H", "2a", 0.0665, 0.3832, 0.4248], ["H", "2a", 0.1262, 0.0091, 0.7346], ["H", "2a", 0.1731, 0.2973, 0.6618], ["H", "2a", 0.2126, 0.3194, 0.5329], ["H", "2a", 0.4834, 0.3538, 0.8723], ["H", "2a", 0.4967, 0.4033, 0.0457], ["H", "2a", 0.6071, 0.3233, 0.3598], ["H", "2a", 0.5686, 0.2519, 0.5037], ["H", "2a", 0.6149, 0.3154, 0.8014], ["H", "2a", 0.6384, 0.3403, 0.6211], ["H", "2a", 0.8642, 0.0548, 0.86], ["O", "2a", 0.7526, 0.1683, 0.2179], ["O", "2a", 0.9746, 0.4574, 0.2499], ["N", "2a", 0.8677, 0.2948, 0.1976], ["Cl", "2a", 0.2502, 0.0285, 0.9192], ["Cl", "2a", 0.3384, 0.1607, 0.1744]], "relaxed_in": "r²SCAN+rVV10", "starting_structure": "a measured one from the Crystallography Open Database"}, "values": {"gap_slope_with_pressure_meV_per_GPa": -146, "gap_slope_with_log_volume_eV": 1.68, "least_direct_gap_slope_with_log_volume_eV": 1.68, "hydrostatic_bulk_modulus_GPa": 11.5}, "ground_state": {"method": "r²SCAN+rVV10", "program": "dft", "energy_above_hull_meV_per_atom": 353, "band_gap_eV": 2.43, "magnetic_order": "none"}, "notes_on_the_results": {"notes": ["With 2% less and more volume (steps of 0.02 in ln V), and the shape and atoms relaxed, the pressure changes by +0.25 and −0.21 GPa, which is a bulk modulus of 11.5 GPa. Each 1% of volume changes a by 0.22%, b by 0.59% and c by 0.21%, and the angles too.", "The r²SCAN+rVV10 gap changes by −34 meV when squeezed and by +34 meV when stretched, so dE/d ln V is 1.68 eV and dE/dP is −146.3 meV per GPa.", "The gap stays direct, so the least direct gap has nearly the same slope.", "The remaining notes are on the crystal's structure and ground state.", "Its volume ends 9% smaller and its cell's b ends 8% shorter than in the measured structure from which it began. The calculation leaves out thermal and zero-point expansion."]}, "run_times": {"this_property": ["r²SCAN+rVV10 relaxation in a fixed cell, 9 runs (52 atoms, 80 k-points): from 48 s (2 steps) to 4.2 min (9 steps) on 16 vCPUs (Intel Xeon), summing to 16 min.", "r²SCAN+rVV10 single point with band energies, 3 runs (52 atoms, 18 k-points, bands at 35 k-points): 20 s each on 16 vCPUs (Intel Xeon), summing to 60 s.", "Together these used 4.6 vCPU-hours."]}}